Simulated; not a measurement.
{"step": "SiI3CH3* → CH3* + SiI3*", "face": "Mo₅Si₃(110)", "about": "Part of a network of reactions for the thermal atomic layer deposition of Mo5Si3 on itself. The slab was cut from the crystal at rev-vdW-DF2's lattice (a = 9.661, c = 4.905 Å), and is 6.8 Å thick, with its lowest 39% of atoms held and Si outermost. In rev-vdW-DF2 it had the lowest surface energy of 18 endings of 3 low-index faces that aren't polar, each in its smallest cell, at chemical potentials midway between those of the film's equilibria with its two neighbouring solids. In rev-vdW-DF2's tests of this slab with Cl, CO and an adatom, a finer k-mesh than the energies' moved an energy of adsorption by up to 0.01 eV (0.7%), a wider cell (where the site was the same) by 0.010 eV (0.5%), and more held layers by 0.11 eV (5.8%), where the percentages are of those energies' mean size.", "method": "Plane-wave PAW DFT in our DFT code. rev-vdW-DF2 made the structures and vibrations, from starts that learned potentials proposed, and r²SCAN+rVV10, optB88-vdW and RPBE are single points on those structures. optB88-vdW is close kin to rev-vdW-DF2, so their agreement shows little, and RPBE has no dispersion, so it binds large fragments too weakly. A star marks what is adsorbed. Each fragment is alone in its cell on a clean face, where a film that grows is crowded and rough. Energies are electronic, with no zero-point energy unless they say so. The slab is Mo30Si24, with its lowest 21 atoms held, in a cell of 1.01 nm² by 25 Å, with a dipole correction. Its k-mesh is 2×2 shifted for structures and 3×3 for energies, which are extrapolated from a Gaussian smearing of 0.2 eV. Each energy had a search for lower electronic states. rev-vdW-DF2's also tested for a magnet, and the other methods have spin only where it found one. Wavenumbers are with the slab held still, so by the reduced mass the stretch of a bond to one of its atoms is too low, by up to about half where that atom is much the lighter. Reactants and products are each at their lowest found, and apart, from runs that aren't among those timed here. For a metal complex that any cycle doses, a whole silane, H2, O2, O3 and N2O, that is only among the forms in which it lands from the gas. Free molecules and solids were relaxed in rev-vdW-DF2 too, in cells and meshes of their own, and each method has one cutoff for them and the slab. Atoms count as bonded within 1.22 times the sum of their covalent radii plus 0.1 Å, and hollows of different stacking aren't told apart.", "search": "The learned potential PET-MAD began 36 scans and 80 guesses with the bonds half made, and refined the lowest. Another learned potential climbed from 32 copies of the lowest tops. DFT tried 2 of the lowest paths, and a lower one may exist. Moves between sites and conformers are taken to be faster than the step. One calculator jumped between all these structures, which is the likely cause of any warning on its trajectory's energy.", "known_errors": ["Against 15 barriers of small molecules on Ru, Rh, Ir and NiAl, derived from measurements (three are those of functionals that match molecular beams, one of them RPBE), the mean absolute error was 0.41 eV (46% of the mean size) in rev-vdW-DF2, 0.50 (55%) in r²SCAN+rVV10, 0.35 (39%) in optB88-vdW and 0.16 (18%) in RPBE. On average rev-vdW-DF2 put the 7 from the gas 0.56 eV (77%) too low, the 5 splittings on the surface 0.29 eV (31%) too low and the 3 recombinations 0.28 eV (22%) too high. In rev-vdW-DF2, 29 differences between them of over 0.2 eV (0.87 on average) were 58% off, and 86% had the right sign. So rev-vdW-DF2 missed our pass mark (0.2 eV and 25%, with differences under 50% off and 85% right in sign). RPBE met it. Trends between faces are barely tested. No measured case had a halogen, a precursor or a large ligand, or was on Mo or a silicide.", "A random 162 steps were searched again on PET-MAD alone, about three times as hard and from another seed. In rev-vdW-DF2 its top was over 0.1 eV lower (about 14% of a typical barrier) in 24, and that much higher in 11. Only 10 of the lower ones were converged saddles that lead to the products, and those were at most 0.5 eV lower.", "As a test of the program alone, VASP made r²SCAN+rVV10 single points on the same structures for 1099 steps of smaller fragments without spin. Its barriers differed from our DFT code's by a mean 0.004 eV (0.6% of their mean size), and by at most 0.03."], "outcome": "On the lowest proposed path DFT couldn't converge this step's saddle, so the barrier is only an estimate, which may be too high or too low. The top is no stationary point: DFT relaxed it with its reacting coordinates held where PET-MAD's path was highest, and with springs on any other bond within the adsorbate that was about to part. ", "reaction_energy_eV": {"rev-vdW-DF2": -1.08, "r²SCAN+rVV10": -0.85, "optB88-vdW": -0.92, "RPBE": -0.13, "range": "0.95 eV, 128% of their mean size (0.23 eV without RPBE)", "signs": "agree"}, "in_rev-vdW-DF2": {"apart": {"SiI3CH3*": "I to 2 Mo", "CH3*": "C to 2 Mo; H to 1 Mo", "SiI3*": "I to 2 Mo (×2); Si to 1 Si"}, "at_the_top": {"bonds_to_the_slab_Å": {"I6–Mo(s)": [2.78, 2.78], "I7–Mo(s)": [3.03]}, "own_bonds_Å": {"C1–H2": 1.1, "C1–H3": 1.09, "C1–H4": 1.1, "C1–Si5": 2.02, "Si5–I6": 3.0, "Si5–I7": 2.67, "Si5–I8": 2.6}, "bader_charge_e": -0.49, "bader_charges_e": {"C1": -0.61, "H2": 0.03, "H3": 0.0, "H4": 0.01, "Si5": 1.09, "I6": -0.26, "I7": -0.32, "I8": -0.43}, "work_function_eV": {"clean": 4.92, "with_it": 5.14}, "d_band_centre_of_the_bonded_atoms_when_clean_eV": -0.32, "largest_move_of_a_slab_atom_Å": 0.17, "wavenumbers_cm-1": "12i 24 35 48 61 72 79 83 103 137 160 197 246 265 285 470 705 735 1152 1382 1386 2940 3036 3053", "structure_Å": "C1 0.00 0.00 2.72; H2 -0.37 0.06 3.75; H3 -0.63 0.61 2.07; H4 1.04 0.35 2.69; Si5 -0.16 -1.94 2.17; I6 1.75 -4.14 1.44; I7 -2.84 -1.84 2.15; I8 0.36 -2.83 4.56; Mo(s) 2.32 -2.86 -0.96; Mo(s) 0.48 -4.86 -0.93; Mo(s) -3.12 -1.52 -0.85"}}, "notes": ["SiI3CH3* is taken as it lands from the gas, with no full bond from its Si to the slab. A form with one may be much lower, and may be the one in which it lands on another face.", "In RPBE the reactant lies above the free molecule at this structure, so that method's rates here mean little."], "run_times": ["a search for a fragment's poses with the learned potential PET-MAD (62 atoms): 489 s on 16 vCPUs (AMD EPYC).", "a search for a step's saddles with the learned potential PET-MAD (62 atoms): 3,620 s on 16 vCPUs (Intel Xeon).", "rev-vdW-DF2 search for a saddle and its ends in our DFT code, with the learned potential PET-MAD choosing the steps (62 atoms): 2,936 s on 16 vCPUs (AMD EPYC).", "rev-vdW-DF2 relaxation of a slab in our DFT code (54 atoms): 20 s on 16 vCPUs (AMD EPYC).", "rev-vdW-DF2 single point on a slab in our DFT code, with a search for lower electronic states, 3 runs (54 to 62 atoms): 17 to 378 s each on 16 vCPUs (AMD EPYC, Intel Xeon).", "r²SCAN+rVV10 single point on a slab in our DFT code, with a search for lower electronic states, 2 runs (54 to 62 atoms): 51 to 134 s each on 16 vCPUs (AMD EPYC, Intel Xeon).", "optB88-vdW single point on a slab in our DFT code, with a search for lower electronic states, 2 runs (54 to 62 atoms): 32 to 41 s each on 16 vCPUs (AMD EPYC, Intel Xeon).", "RPBE single point on a slab in our DFT code, with a search for lower electronic states, 2 runs (54 to 62 atoms): 28 to 41 s each on 16 vCPUs (AMD EPYC, Intel Xeon).", "searches for saddles and their ends with a learned potential, and not DFT (62 atoms): 31 s on one shared H100.", "rev-vdW-DF2 force constants of an adsorbate by finite differences in our DFT code, 2 runs (62 atoms): 307 to 659 s each on 16 vCPUs (AMD EPYC, Intel Xeon)."]}